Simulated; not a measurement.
{"formula": "BaBe2(BO3)2", "space_group": "Fddd", "property": "Seebeck coefficient against doping and temperature", "of": {"carriers": "holes"}, "method": {"name": "Boltzmann equation at a constant relaxation time, on r²SCAN's bands with spin–orbit coupling", "program": "The DFT code and BoltzTraP2 26.3.1", "known_error": "In our only tests with gaps over 1 eV in r²SCAN, on three oxides and TiCoSb, whose gaps reach 2.2 eV, it fell short of all 14 measured coefficients, typically by a third."}, "notes": ["BoltzTraP2 interpolated the bands from 109 k-points that symmetry leaves distinct, and misses further points near the edges by about 2 meV.", "Each mass is that of one parabolic band with as many holes and the same conductivity or Seebeck coefficient.", "The values without an axis are for grains of all orientations side by side.", "While one sign of carrier conducts, the coefficient depends on how the relaxation time changes with energy, and not on its length. The second set of values has scattering in proportion to the density of states, which in doped crystals missed measurements by more, nearly always falling short, and sometimes had the wrong sign.", "Doping only moves the Fermi level in the static crystal's bands, which is crude at 10²¹ per cm³. Phonon drag and polarons are left out, and whether the crystal can be so doped or so heated isn't calculated.", "The remaining notes are on the crystal's structure and ground state.", "The gap in r²SCAN is typically 20 to 30% too narrow, by our tests."], "caution": "Some of these results are doubtful; see the notes after them.", "values": {"net_doping_per_cm3": [1e+18, 1e+19, 1e+20, 1e+21], "seebeck_coefficient_microvolt_per_K": {"300 K": [660, 463, 271, 118], "600 K": [767, 569, 372, 187], "900 K": [809, 611, 413, 218]}, "seebeck_coefficient_with_scattering_by_density_of_states_microvolt_per_K": {"300 K": [580, 383, 195, 49], "600 K": [694, 495, 300, 127], "900 K": [756, 558, 361, 175]}, "seebeck_coefficient_by_axis_microvolt_per_K": {"a": {"300 K": [660, 462, 271, 120], "600 K": [772, 574, 377, 193], "900 K": [817, 618, 421, 226]}, "b": {"300 K": [641, 443, 252, 83], "600 K": [722, 524, 326, 134], "900 K": [762, 564, 366, 169]}, "c": {"300 K": [674, 476, 285, 136], "600 K": [787, 588, 392, 205], "900 K": [823, 625, 427, 230]}}, "conductivity_over_relaxation_time_1e18_per_ohm_m_s": {"300 K": [0.012, 0.12, 1.1, 9.6], "600 K": [0.0089, 0.089, 0.88, 8.0], "900 K": [0.0071, 0.071, 0.71, 6.6]}, "conductivity_over_relaxation_time_by_axis_1e18_per_ohm_m_s": {"a": {"300 K": [0.0058, 0.058, 0.56, 4.7], "600 K": [0.0045, 0.044, 0.44, 4.0], "900 K": [0.0037, 0.037, 0.37, 3.4]}, "b": {"300 K": [0.012, 0.12, 1.1, 8.3], "600 K": [0.007, 0.07, 0.68, 5.4], "900 K": [0.0045, 0.045, 0.44, 3.7]}, "c": {"300 K": [0.017, 0.17, 1.7, 16], "600 K": [0.015, 0.15, 1.5, 14], "900 K": [0.013, 0.13, 1.3, 13]}}, "fermi_level_below_the_valence_band_top_eV": {"300 K": [-0.13, -0.07, -0.01, 0.08], "600 K": [-0.33, -0.21, -0.09, 0.04], "900 K": [-0.56, -0.38, -0.2, -0.01]}, "conductivity_mass_in_electron_masses": {"300 K": [2.4, 2.4, 2.5, 2.9], "600 K": [3.2, 3.2, 3.2, 3.5], "900 K": [3.9, 4.0, 4.0, 4.3]}, "seebeck_mass_in_electron_masses": {"300 K": [3.6, 3.7, 3.8, 4.4], "600 K": [4.2, 4.2, 4.2, 4.3], "900 K": [3.8, 3.8, 3.8, 3.7]}, "highest_power_factor_over_relaxation_time_1e10_W_per_m_K2_s": {"300 K": 13, "600 K": 28, "900 K": 31}, "doping_at_that_power_factor_per_cm3": {"300 K": 1e+21, "600 K": 1e+21, "900 K": 1e+21}, "seebeck_coefficient_at_that_power_factor_microvolt_per_K": {"300 K": 118, "600 K": 187, "900 K": 218}, "gap_of_these_bands_eV": 6.26}, "structure": {"origin_choice": 2, "cell": {"a": 6.289, "b": 11.735, "c": 12.999}, "sites": [["Ba", "8a", 0.125, 0.125, 0.125], ["Be", "16g", 0.125, 0.125, 0.5326], ["B", "16f", 0.125, 0.4102, 0.125], ["O", "16f", 0.125, 0.5273, 0.125], ["O", "32h", 0.0819, 0.3521, 0.0361]], "relaxed_in": "r²SCAN", "starting_structure": "a measured one from the Crystallography Open Database"}, "ground_state": {"method": "r²SCAN", "program": "dft", "energy_above_hull_meV_per_atom": 0, "magnetic_order": "none"}, "notes_on_the_results": {"notes": ["The bands have a gap of 6.26 eV, against a gap of 6.26 eV without spin–orbit coupling.", "Within 0.3 eV of their top, the valence bands have maxima at a point near k = (0, 0.81, 0) (2 valleys). Here k is in the reciprocal axes of the conventional cell. Valleys with a barrier of under 15 meV between them count as one.", "The highest power factor is sought among the dopings of 10¹⁷ to 10²¹ per cm³ that give the coefficient the carriers' own sign, and leave the Fermi level within 0.5 eV of the gap. At 300, 600 and 900 K it is still rising at one of those limits."]}, "run_times": {"this_property": ["r²SCAN+SOC single point with band energies, 3 runs (22 atoms, 45 k-points): from 12 s (bands at 13 k-points) to 36 s (bands at 88 k-points) on 16 vCPUs (AMD EPYC), summing to 69 s.", "BoltzTraP2, band interpolation and Boltzmann transport (22 atoms, 15 bands, 109 irreducible k-points): 7 s on 4 vCPUs (AMD EPYC).", "BoltzTraP2, band interpolation and search for valleys (22 atoms, 15 bands, 109 irreducible k-points): 3 s on 4 vCPUs (AMD EPYC).", "Together these used 19 vCPU-minutes."]}}